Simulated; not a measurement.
{"formula": "FeNi3Rh2", "space_group": "C2/m", "property": "magnetic moments under pressure", "method": {"name": "r²SCAN, from cells of slightly less and more volume with the shape and atoms relaxed, at 0 K", "program": "dft", "known_error": "In our tests of r²SCAN on three strongly magnetic metals, the net moment's fall with pressure was within 12% of the measured one in two of them, but three times too small in YFe₂, and in 29 crystals whose d ln m/d ln V was 1 or more, another meta-GGA found no magnetic order in half, and typically differed by a factor of two in the rest."}, "notes": ["The remaining notes are on the crystal's structure and ground state.", "r²SCAN puts the magnetic metals Cr, Fe and Co too low in energy beside many of their compounds, so one that has been made can seem unstable, most of all where that element is among its competing phases.", "r²SCAN can give a metal moments that are too large, or that the real one lacks, and can choose the wrong order."], "structure": {"cell": {"a": 12.561, "b": 2.623, "c": 4.446, "beta": 95.69}, "sites": [["Fe", "2a", 0, 0, 0], ["Ni", "2d", 0, 0.5, 0.5], ["Ni", "4i", 0.1629, 0, 0.3928], ["Rh", "4i", 0.3356, 0, 0.1166]], "relaxed_in": "r²SCAN", "starting_structure": "a calculated one from the Alexandria database"}, "values": {"log_moment_slope_with_log_volume": 0.69, "hydrostatic_bulk_modulus_GPa": 216}, "ground_state": {"method": "r²SCAN", "program": "dft", "energy_above_hull_meV_per_atom": 65, "magnetic_order": "ferromagnetic"}, "notes_on_the_results": {"notes": ["With 2% less and more volume (steps of 0.02 in ln V), and the shape and atoms relaxed, in the same magnetic order, the pressure changes by +4.54 and −4.10 GPa, which is a bulk modulus of 216 GPa. Each 1% of volume changes a by 0.29%, b by 0.35% and c by 0.35%, and the angles too.", "The integral of the spin density's size, which is 1.33 μB per atom, changes by −1.36% when squeezed and by +1.40% when stretched, so d ln m/d ln V is 0.69. The net moment changes by −0.078 and +0.082 μB per formula unit."]}, "run_times": {"this_property": ["r²SCAN relaxation in a fixed cell, 9 runs (6 atoms, 1,200 k-points, spin-polarised): from 31 s (1 step) to 79 s (4 steps) on 16 vCPUs (Intel Xeon), summing to 7.4 min."]}}